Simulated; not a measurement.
{"formula": "HfMoC2", "space_group": "R3m", "property": "electric field gradients and quadrupole couplings", "method": {"name": "r²SCAN", "program": "dft", "known_error": "In our tests on 74 crystals, 83 quadrupole couplings of various elements lay typically 10% from the measured ones, and within 25% four times in five, though small ones can be far off."}, "notes": ["The gradients are for atoms at rest. Vzz is the tensor's principal value of largest size. A coupling is the size of eQVzz/h, for the isotope's tabulated quadrupole moment Q (Stone, IAEA, INDC(NDS)-0833, 2021). A site's number counts its element's sites in the structure's order.", "Spin–orbit coupling is left out, which can move the gradients at and beside Hf. In our tests it moved some heavy elements' by next to nothing, and Bi's in Bi₂Se₃ by over half."], "caution": "Some of these results are doubtful; see the notes after them.", "values": {"sites": {"Hf": {"Vzz_1e21_V_per_m2": -5.32, "asymmetry": 0.0, "Vzz_axis": "along c", "isotope": "177Hf", "quadrupole_coupling_size_MHz": 433, "highest_NQR_line_MHz": 92.9}, "Mo": {"Vzz_1e21_V_per_m2": -9.33, "asymmetry": 0.0, "isotope": "95Mo", "quadrupole_coupling_size_MHz": 4.97, "highest_NQR_line_MHz": 1.49}, "C1": {"Vzz_1e21_V_per_m2": -0.31, "asymmetry": 0.0}, "C2": {"Vzz_1e21_V_per_m2": 0.35, "asymmetry": 0.0}}}, "structure": {"cell": {"a": 3.115, "c": 16.293}, "sites": [["Hf", "3a", 0, 0, 0], ["Mo", "3a", 0, 0, 0.1762], ["C", "3a", 0, 0, 0.427], ["C", "3a", 0, 0, 0.5855]], "relaxed_in": "r²SCAN", "starting_structure": "a calculated one from the Alexandria database"}, "ground_state": {"method": "r²SCAN", "program": "dft", "energy_above_hull_meV_per_atom": 103, "magnetic_order": "none"}, "notes_on_the_results": {"notes": ["At Mo, C1 and C2, a coarser mesh of k-points may change the gradient by up to a quarter, or by 0.04 × 10²¹ V/m² where it is small."]}, "run_times": {"this_property": ["r²SCAN single point with electric field gradients (4 atoms, 23,328 k-points): 24 s on 16 vCPUs (AMD EPYC).", "r²SCAN single point with electric field gradients (4 atoms, 8,788 k-points): 44 s on 4 vCPUs (AMD EPYC).", "Together these used 9.3 vCPU-minutes."]}}